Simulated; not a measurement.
{"formula": "C7H7N13O7", "space_group": "P-1", "property": "band gap", "method": {"name": "HSE06, without phonons or spin–orbit coupling, but for the values that name the coupling", "program": "dft", "known_error": ""}, "notes": ["Coordinates of k are in the reciprocal axes of the conventional cell."], "values": {"band_gap_eV": 3.32, "gap_type": "indirect, but nearly direct", "valence_top_at": "zone-boundary point k = (0, 0, 0.5)", "conduction_bottom_at": "zone-boundary point k = (0.5, 0, 0.5)", "least_direct_gap_eV": 3.34, "least_direct_gap_at": "zone-boundary point k = (0, 0, 0.5)", "band_gap_with_spin_orbit_eV": 3.32}, "structure": {"cell": {"a": 8.337, "b": 8.748, "c": 9.876, "alpha": 83.43, "beta": 66.9, "gamma": 76.4}, "sites": [["C", "2i", 0.0036, 0.3138, 0.1491], ["C", "2i", 0.1222, 0.5475, 0.6529], ["C", "2i", 0.1742, 0.2692, 0.552], ["C", "2i", 0.2118, 0.4179, 0.5529], ["C", "2i", 0.308, 0.1975, 0.4254], ["C", "2i", 0.3512, 0.0444, 0.3628], ["C", "2i", 0.4499, 0.8634, 0.1974], ["H", "2i", 0.002, 0.1013, 0.2758], ["H", "2i", 0.0636, 0.4373, 0.8698], ["H", "2i", 0.2497, 0.8475, 0.9467], ["H", "2i", 0.3032, 0.6637, 0.9522], ["H", "2i", 0.4147, 0.6837, 0.3624], ["H", "2i", 0.4309, 0.1, 0.1265], ["H", "2i", 0.4749, 0.7131, 0.7364], ["O", "2i", 0.0012, 0.0868, 0.6225], ["O", "2i", 0.0948, 0.6953, 0.2583], ["O", "2i", 0.1391, 0.028, 0.0542], ["O", "2i", 0.2038, 0.1175, 0.8281], ["O", "2i", 0.2964, 0.7539, 0.8868], ["O", "2i", 0.3517, 0.4061, 0.0712], ["O", "2i", 0.4236, 0.4345, 0.8346], ["N", "2i", 0.0219, 0.7789, 0.7297], ["N", "2i", 0.0179, 0.2162, 0.6458], ["N", "2i", 0.0594, 0.5379, 0.8024], ["N", "2i", 0.0735, 0.2876, 0.0039], ["N", "2i", 0.1015, 0.694, 0.6055], ["N", "2i", 0.1395, 0.1392, 0.9619], ["N", "2i", 0.3498, 0.9109, 0.4376], ["N", "2i", 0.3566, 0.4362, 0.4356], ["N", "2i", 0.4105, 0.0205, 0.2149], ["N", "2i", 0.4105, 0.3034, 0.361], ["N", "2i", 0.4103, 0.8, 0.3344], ["N", "2i", 0.419, 0.3517, 0.9461], ["N", "2i", 0.4835, 0.1957, 0.9379]], "relaxed_in": "r²SCAN+rVV10", "starting_structure": "a measured one from the Crystallography Open Database"}, "ground_state": {"method": "r²SCAN+rVV10", "program": "dft", "energy_above_hull_meV_per_atom": 471, "band_gap_eV": 2.43, "magnetic_order": "none"}, "notes_on_the_results": {"notes": ["Spin–orbit coupling doesn't change the gap in r²SCAN on this structure, and so is taken not to change HSE06's."]}, "run_times": {"this_property": ["HSE06 single point with band energies (68 atoms, 18 k-points, bands at 7 k-points): 26 s on 32 vCPUs (AMD EPYC).", "r²SCAN single point, 2 runs (68 atoms): 6 s (18 k-points) and 15 s (75 k-points) on 16 vCPUs (AMD EPYC).", "r²SCAN single point with band energies, 2 runs (68 atoms, 18 k-points): 15 s (bands at 45 k-points) and 29 s (bands at 98 k-points) on 16 vCPUs (AMD EPYC).", "r²SCAN+SOC single point with band energies (68 atoms, 18 k-points, with a search for the band edges over many further k-points): 22 s on 16 vCPUs (AMD EPYC).", "Together these used 37 vCPU-minutes.", "Of these, the runs added for a study of the band edges with spin–orbit coupling (methods run: r²SCAN, r²SCAN+SOC) used 23 vCPU-minutes.", "A calculation may also rest on runs that weren't added for it."]}}